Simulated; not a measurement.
{"film": "amorphous In–Ga–Zn oxide (In:Ga:Zn = 1:3:6)", "defect": "one H in an oxygen vacancy", "series": "Single H atoms in oxygen vacancies in amorphous In–Ga–Zn oxide (In:Ga:Zn = 1:3:6), from site to site", "method": "Plane-wave PAW DFT in our DFT code, at the one k-point (¼, ¼, ¼) and at the film's own fixed lattice. r²SCAN found the structures, with the middle of a smooth cutoff at 330 eV in the searches and then at 540 eV. HSE06, DD-PBE0 and HISS are single points at those structures, at 510 eV. DD-PBE0 has 1/ε∞ = 0.288 of exact exchange, by the film's calculated ε∞, and HISS is a double range-separated hybrid. An even number of electrons was relaxed without spin, and then tested for a lower magnetic state in r²SCAN, but in the hybrids only at saddles with a narrow gap. \"HSE06, relaxed\" is no single point, but has each structure converged again in HSE06. At each charge DFT relaxed starting structures about the site, and for a full shell that stayed there a learned potential proposed more. The lowest form at the site was taken, which needn't be the lowest in the cell. Where hops were searched, it then settled, step by step, into any lower minimum that it reaches with its electrons kept, either over less than 0.2 eV or, if that minimum is no hop away, by a way no higher than its lowest hop. Values are for the settled form unless they say otherwise. Only forms with the H on metal were searched, and a hydroxyl beside trapped electrons may lie lower. Further electrons count as the defect's if a metal within 4.2 Å of the H has a good share of them, so their trap may be a new bond beside it. Some starts at −1 moved metals or an O by 1 to 3 Å to make room for one, and how fast such a form arises is unknown. The learned potential followed up only the first round of those starts, and only where that gave a new or lower form. A formation energy has the Fermi level at the conduction edge, counts O from ½O₂ and H from ½H₂ at rest, and has Kumagai and Oba's correction for a charge's images. A level (q/q′) is the Fermi level at which those charges tie. Levels are counted from the same method's conduction edge in the perfect cell, with its atoms at rest, so a negative one is in the gap and a positive one in the band. That edge is at Γ, from a 2×2×2 mesh. Electrons that spread over more than a quarter of the atoms are the band's, and give no value. Atoms' shares and charges, lengths and harmonic wavenumbers are r²SCAN's. A free energy adds the ideal gas and three modes for each atom that comes or goes, and no other change in the film's vibrations or edges. To see whether the glass itself had relaxed, each full shell's form was undone, with any missing O put back in the best of up to 25 holes. A form one hop away wasn't, and may include such a gain. It's the end of one of the lowest few hops, and others may end lower. In, Ga and Zn count as bonded to O within 2.65, 2.35 and 2.5 Å, and to H within 2.45, 2.2 and 2.25. A bond to O is broken or made if it passes that by 0.15 Å on both sides. Coordinates are in Å from the O, the vacant site, the H or the middle of two H.", "film's_making": "The film is modelled by 8 cubic, periodic and stoichiometric cells of 154 atoms, with no surface and no hydrogen of their own. A learned potential cooled each from a melt, at 10 K/ps from 1,900 to 700 K, at no pressure. r²SCAN relaxed the cells to zero pressure, though a cube keeps a shear stress of about 1 GPa, and aged them: it put a vacancy (neutral, and +2) or a proton at each O, or a hydride beside each metal atom, relaxed, undid that and relaxed again, and kept any form that was over 0.04 eV lower with no O–O or metal–metal bond. A wider search can still find lower ones. A sputtered or ALD film isn't made so, and its structure may differ.", "known_errors": "At 34 sites r²SCAN's search was repeated with twice the effort and another seed. Of their 60 forms, 49 kept their energy within 0.05 eV. Seven came out lower, by up to 0.4 eV (about 30% of r²SCAN's gap), and four higher, by up to 0.75. Forms in five compositions were relaxed again in cells eight times as large, in r²SCAN at the lower cutoff and with no new search. Some bare vacancies then gave their electrons to the band, and fell by 0.4 to 1.5 eV (30% of r²SCAN's gap or more), so the small cell can hold forms that a film wouldn't. They were all three neutral ones whose filled level lay within 0.3 eV of the conduction edge, three of 13 from there to 0.7, and seven of nine at +1 within 0.6, but none of 13 deeper forms. With electrons kept at the defect, 39 levels moved by 0.05 eV (root mean square; 4% of that gap), and 81 formation energies by 0.06, but 20 others, in which more than five atoms move over 0.5 Å, by 0.18 (15%). At the same structures, 16 r²SCAN levels differed in VASP by 0.04 eV, and 40 formation energies by 0.07 (root mean squares; 3 and 5% of the gap). From each method's conduction edge, 29 levels lay on average 0.57 eV higher in r²SCAN than in the RPA with G₀W₀'s edge, and 0.40 higher in HSE06 (19 and 14% of G₀W₀'s gap). DD-PBE0's and HISS's differed from the RPA's by 2 and 5% of it (root mean squares), though their gaps are 17% wider. Those tests were made before starts that rearrange the film were added at −1. With about twice the starts, that form's energy then stayed within 0.05 eV at 11 of 16 sites, fell at two, by up to 0.7 eV (about half of r²SCAN's gap), and rose at three, by up to 0.5. In cells eight times as large, 20 forms with two electrons trapped beside one H were relaxed again too. Five of the nine whose filled level lay over r²SCAN's conduction edge or within 0.3 eV of it gave them to the band, but none of 11 deeper ones. With their electrons kept, their levels moved by 0.05 eV (root mean square; 3% of r²SCAN's gap). ", "lab_check": "We found no measured thermodynamic level or formation energy of this defect in an amorphous film, so those and their trends with composition are unchecked. In crystalline ZnO, r²SCAN makes H on an O site a shallow donor, as is observed. Five of hydrogen's harmonic wavenumbers in crystalline ZnO and In₂O₃ were 5.3% from measured ones in r²SCAN (root mean square, with the stretches' anharmonicity taken out), which just misses our bar of 5%. This defect's two were 8% low and 5% high. HSE06's gap of amorphous InGaZnO₄ is 21% under measured ones, and DD-PBE0's and HISS's are 8 to 9% over.", "cell": {"atoms": "In7 Ga21 Zn42 O84", "side_Å": 12.36, "film's_density_g/cm³": 5.44}, "site": "cell 5, site 100 (GaZn3), an O that was chosen at random, apart from its cell's others", "that_O_in_the_perfect_film": {"its_metals_(and_how_many_O_each_has)": "Ga at 1.94 Å (5 O), Zn at 2.04 Å (4 O), Zn at 2.19 Å (4 O), Zn at 2.22 Å (5 O)", "Bader_charge_e": -1.29, "electron's_potential_energy_over_the_mean_at_O_eV": 0.34, "atoms_within_3.5_Å_xyz": "O 0.00 0.00 0.00; Ga 1.27 0.56 -1.35; Zn 0.24 -1.97 -0.44; Zn 1.11 -0.71 1.75; Zn -1.81 -0.26 -1.25; O 1.94 -1.32 -1.21; O 1.06 2.50 -0.72; O 2.34 0.84 1.47; O -0.97 -1.95 -1.94; Ga 1.55 2.46 1.08; O 0.49 0.61 -3.03; O -1.87 2.10 -1.43; O -2.18 -0.69 2.24; O -0.87 -3.03 0.75; Zn -1.20 1.07 2.81"}, "cell's_gap_eV": {"r²SCAN": 1.35, "HSE06": 2.53, "DD-PBE0": 3.6, "HISS": 3.42, "HSE06, relaxed": 2.58}, "calculated_static_permittivity_in_the_correction": 11.7, "charges": [{"charge": "+1", "starting_structures": "28", "hydrogen_is": "H on metal", "hydrogen": [{"nearest_O_Å": 2.683, "its_metals": "Zn at 1.64 Å (3 O), Zn at 1.75 Å (3 O)", "Bader_charge_e": -0.42}], "from_the_chosen_site_Å": 0.91, "film's_change": {"furthest_move": "Zn by 1.44 Å", "move_over_0.5_Å": "3 Zn and 2 O", "bonds_broken": "1 Ga–O and 1 Zn–O", "bonds_made": "2 Zn–O"}, "atoms_within_3.5_Å_xyz": "H 0.00 0.00 0.00; Zn -0.09 -1.26 -1.05; Zn 1.24 -0.55 1.11; Zn -1.22 1.28 1.99; O 2.36 1.08 0.67; O -2.24 -0.48 1.43; O 1.73 -0.75 -1.94; O 0.43 0.25 2.76; O -0.89 -2.74 -0.03; O 0.78 2.45 -1.37; Ga 1.38 1.05 -2.47; Ga 1.52 2.69 0.31; O 1.62 -2.47 1.06; O -1.03 -1.57 -2.66; Ga -1.78 -2.26 1.54; O 0.09 3.08 1.52", "H's_wavenumbers_cm⁻¹": [1477, 1072, 709], "formation_energy_eV": {"r²SCAN": 2.32, "HSE06": 2.34, "DD-PBE0": 2.79, "HISS": 2.75, "HSE06, relaxed": 2.37}, "of_which_the_images'_correction_in_r²SCAN_eV": 0.09, "to_add_for_a_free_energy_eV": {"for its H, against 0.05 bar of H₂": {"100 °C": 0.32}, "note": "Those two gases can't be in equilibrium together. In H₂, water sets a far lower potential for O, which wasn't calculated."}}, {"charge": "0", "starting_structures": "11, of which 5 gave electrons to the conduction band", "hydrogen_is": "H on metal", "hydrogen": [{"nearest_O_Å": 2.445, "its_metals": "Ga at 1.64 Å (4 O), Zn at 1.78 Å (4 O)", "Bader_charge_e": -0.43}], "trapped_electrons": {"of_the_highest_filled_level": "Ga with 3 O has 24% (and gains 0.49 e), Ga with 4 O has 11% (and gains 0.23 e)", "closest_of_those_metals": "Ga–Ga at 2.68 Å, against 2.99 in the perfect film"}, "from_the_chosen_site_Å": 0.57, "film's_change": {"furthest_move": "Zn by 1.53 Å", "move_over_0.5_Å": "2 Zn and 2 O", "bonds_broken": "1 Ga–O and 1 Zn–O", "bonds_made": "3 Zn–O"}, "trapped_electrons'_Kohn–Sham_level_eV": {"r²SCAN": -0.84, "HSE06": -1.61, "DD-PBE0": -2.62, "HISS": -2.35, "HSE06, relaxed": -1.51}, "formation_energy_eV": {"r²SCAN": 4.91, "HSE06": 4.87, "DD-PBE0": 4.94, "HISS": 5.24, "HSE06, relaxed": 4.86}}, {"charge": "−1", "starting_structures": "73, of which 46 gave electrons to the conduction band and 2 went to another place or bonding", "hydrogen_is": "H on metal", "hydrogen": [{"nearest_O_Å": 2.32, "its_metals": "Ga at 1.60 Å (4 O), Zn at 1.84 Å (4 O)", "Bader_charge_e": -0.42}], "trapped_electrons": {"of_the_highest_filled_level": "Ga with 3 O has 14% (and gains 0.64 e), Ga with 3 O has 13% (and gains 0.58 e)", "closest_of_those_metals": "Ga–Ga at 2.39 Å, against 2.99 in the perfect film"}, "from_the_chosen_site_Å": 0.74, "film's_change": {"furthest_move": "O by 1.81 Å", "move_over_0.5_Å": "3 O, 2 Zn and 1 Ga", "bonds_broken": "2 Ga–O and 3 Zn–O", "bonds_made": "1 Ga–O and 4 Zn–O"}, "atoms_within_3.5_Å_xyz": "H 0.00 0.00 0.00; Ga 1.26 0.24 -0.96; Zn -0.08 -1.81 0.32; O -0.50 -0.78 2.13; O 1.14 2.21 -0.12; O 1.82 -1.64 -0.51; O 0.42 0.35 -2.60; O -1.90 1.85 -0.72; O -0.98 -2.34 -1.30; Ga -0.59 3.01 -0.37; Ga 1.71 2.07 1.65; O 2.42 0.42 2.06; Zn 1.35 -1.23 2.72; Zn -3.11 1.20 0.66; O 3.16 0.53 -1.14; Zn -2.80 -1.68 -1.09", "H's_wavenumbers_cm⁻¹": [1760, 1121, 631], "trapped_electrons'_Kohn–Sham_level_eV": {"r²SCAN": -1.11, "HSE06": -1.96, "DD-PBE0": -2.95, "HISS": -2.67, "HSE06, relaxed": -1.94}, "formation_energy_eV": {"r²SCAN": 4.34, "HSE06": 3.94, "DD-PBE0": 3.53, "HISS": 3.81, "HSE06, relaxed": 3.92}, "of_which_the_images'_correction_in_r²SCAN_eV": 0.07, "to_add_for_a_free_energy_eV": {"note": "Those two gases can't be in equilibrium together. In H₂, water sets a far lower potential for O, which wasn't calculated."}}], "level_(+1/−1)_from_the_conduction_edge_eV": {"r²SCAN": 1.01, "HSE06": 0.8, "DD-PBE0": 0.37, "HISS": 0.53, "HSE06, relaxed": 0.77}, "stable_charge_at_the_conduction_edge,_before_any_hop": {"r²SCAN": "+1", "HSE06": "+1", "DD-PBE0": "+1", "HISS": "+1", "HSE06, relaxed": "+1"}, "those_methods_agree_on_it": true, "formation_energy_of_this_site's_vacancy_with_no_H,_before_any_settling_elsewhere,_by_charge_eV": {"+2": {"r²SCAN": 2.45, "HSE06": 2.64, "DD-PBE0": 3.52, "HISS": 3.3, "HSE06, relaxed": 2.68}, "0": {"r²SCAN": 3.47, "HSE06": 3.38, "DD-PBE0": 3.49, "HISS": 3.81, "HSE06, relaxed": 3.35}}, "energy_of_filling_it_from_H₂,_for_each_H,_with_electrons_at_the_conduction_edge_eV": {"from charge 0 to +1": {"r²SCAN": -1.15, "HSE06": -1.03, "DD-PBE0": -0.71, "HISS": -1.07, "HSE06, relaxed": -0.97}, "from charge +2 to +1": {"r²SCAN": -0.14, "HSE06": -0.29, "DD-PBE0": -0.73, "HISS": -0.56, "HSE06, relaxed": -0.31}}, "note_on_the_runs": "A run of rough relaxations has up to four, with the time of all and the steps of the longest.", "run_times": ["rough r²SCAN relaxations of a search, in our DFT code, 27 runs (154 atoms): 57 to 663 s each on 8 vCPUs (AMD EPYC).", "relaxations with a learned potential, and not DFT, 2 runs (154 atoms): 6 to 7 s each on one shared H100.", "rough r²SCAN relaxations of a search, in our DFT code, 34 runs (154 atoms): 81 to 2,134 s each on 4 vCPUs (AMD EPYC, Intel Xeon).", "r²SCAN relaxation and single point, in our DFT code, 4 runs (154 atoms): 113 to 313 s each on 8 vCPUs (AMD EPYC, Intel Xeon).", "single points in HSE06, DD-PBE0, HISS, with the search for lower states, in our DFT code, 2 runs (154 atoms): 50 to 53 s each on one H200.", "HSE06 relaxation and single point, in our DFT code, 2 runs (154 atoms): 19 s each on one H200.", "r²SCAN force constants by finite differences, in our DFT code, 3 runs (154 atoms): 167 to 337 s each on 8 vCPUs (AMD EPYC, Intel Xeon).", "single points in HSE06, DD-PBE0, HISS, with the search for lower states, in our DFT code (154 atoms): 111 s on one H100.", "HSE06 relaxation and single point, in our DFT code (154 atoms): 40 s on one H100.", "single points in HSE06, DD-PBE0, HISS, with the search for lower states, in our DFT code (154 atoms): 1,112 s on 16 vCPUs (Intel Xeon).", "HSE06 relaxation and single point, in our DFT code (154 atoms): 331 s on 16 vCPUs (AMD EPYC).", "the molecule O₂ in each method, in our DFT code (2 atoms): 270 s on 8 vCPUs (AMD EPYC).", "the molecule H₂ in each method, in our DFT code (2 atoms): 46 s on one H200.", "r²SCAN relaxation and single point, in our DFT code (154 atoms): 11 s on one H200.", "single points in r²SCAN, HSE06, DD-PBE0, HISS, with the search for lower states, in our DFT code (154 atoms): 94 s on one H200.", "single points in HSE06, with the search for lower states, in our DFT code (154 atoms): 34 s on one H200."]}